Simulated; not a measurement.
{"property": "hyperfine couplings of a paramagnetic defect, as ESR and ENDOR would see them", "host": "diamond", "formula": "C", "defect": "In on a site of C", "symbol": "In_C", "charge": 1, "spin_S": "1", "method": "Every coupling is calculated by DFT, and not measured, in the plane-wave PAW program VASP 6.6.1 (a patched build), with the tensors as in Szász, Hornos, Marsman and Gali (Phys. Rev. B 88, 075202). Each is under its method's name: the screened hybrid HSE06; DD-PBE0, an unscreened hybrid with a share of 1/ε∞ = 0.173 of exact exchange (with ε∞ from r²SCAN in our DFT code); the meta-GGA r²SCAN; or the GGA PBEsol. With less exact exchange a trapped carrier tends to spread further. The cell has 216 sites, on r²SCAN's lattice from our DFT code, with the Γ point alone, a cutoff of 400 eV and the PAW files C and In_d. The starting structure and the spin came from an earlier search over sites, shapes and spins, in r²SCAN and HSE06 in our DFT code. HSE06 relaxed it at that spin, aiming at forces under 0.05 eV/Å. Each method was then made self-consistent at that one structure and spin, from HSE06's orbitals. The contact term includes VASP's perturbative term for the core's polarisation at C, which VASP finds with a GGA's potential in every method. It leaves out the frozen core's polarisation at In. The calculation is scalar-relativistic, with no spin–orbit coupling, and so has no g shift and no orbital term. It has no vibrations either. Nuclear spins, moments and abundances are from EasySpin's table, after Stone (IAEA INDC(NDS)-0658 and 0650).", "lab_check": "For nuclei other than transition-metal guests' own, the method passed its check against 73 measured couplings of 45 centres: HSE06's median error in a coupling's size was 7%, with 65 within 30%. DD-PBE0's was 7%, r²SCAN's 10% and PBEsol's 19%. HSE06's median error in 16 measured quadrupole couplings' sizes was 8%, and 58 of 71 centres had the point group of their source's model. Signs weren't checked, and many of the measured values were read from abstracts or from others' tables. Another 8 measured centres have no finished calculation.", "known_error": "In tests in HSE06 on a few centres, the largest coupling of the atom with the most spin changed by up to 7% in a cell twice as large (5 centres, in SiC, AlN, Si₃N₄ and HfO₂), by up to 3% with a higher cutoff and finer grids (9 centres), and by under 1% when relaxed further (10). In the first two of those tests, weaker couplings changed by up to 11% and 6%. All of those were at the Γ point. For five more centres in smaller cells of InGaZnO₄, In₂O₃ and ZnO, three of them at a mean-value point, the higher cutoff and finer grids changed none by over 4%. In narrower gaps the spin reaches further, and the errors are larger: for Se⁺ in Si, in PBEsol, 512 sites on a mesh changed the nearest Si's coupling by about 20%, and a weaker one by over a factor of two. Each PAW file was tested on a few small radicals or free ions, against all-electron X2C in PySCF in the same functional, with the coupling's operator by our own code. Each isotope below has VASP's error in a for the worst test with s-like spin, and for the worst with pure p or d spin, whose a comes from polarisation alone, where there was such a test. Those errors are percentages of the all-electron HSE06 value, and a positive one lies on the side away from zero. With p or d spin, much of r²SCAN's and PBEsol's difference from HSE06 in a is this error in the core's treatment, so b and the atoms' spins compare the functionals more fairly. The field gradients weren't tested in that way. Quadrupole couplings of B, Zn, Ga, Ge and In may be somewhat off. Searching 47 defects again, with three times the random moves, found a state that was over 0.1 eV lower at 5 of their 154 stable charges (3%), all in oxides.", "definitions": "Couplings are for H = S·A·I, with the state's whole spin S, and include the sign of the isotope's magnetic moment. The isotropic part a is the contact term. The axial part b is half of the dipolar principal value of largest size, so an axial tensor has a + 2b along its axis and a − b across it. At g = 2, 28.0 MHz splits a line by 1 mT. Vzz is the electric field gradient's principal value of largest size, and η is |Vxx − Vyy|/|Vzz|. In the methods other than HSE06, b and Vzz are from the principal values whose axes lie nearest to HSE06's. An atom's spin is the net spin, in electrons, of all the space that is nearer to it than to any other atom, so a vacancy's is shared among its neighbours. The parts by angular momentum are those within its PAW sphere, which misses much of a diffuse orbital and can take in some of a neighbour's. Places are in Å from the defect's middle. They and the axes are in the Cartesian frame of the primitive cell below. A small v is a vacancy.", "notes": ["A list of an atom's neighbours stops at twelve, so more can lie within its range of lengths."], "structure_in_HSE06": {"in_words": "One In lies on a 4-fold site of C, with 12 C at 1.88 to 2.59 Å.", "atoms_as_element_x_y_z_spin": ["In 0.00 0.00 0.00 0.15", "C 1.08 -1.08 -1.08 0.00", "C -1.13 1.13 -1.07 0.35", "C -1.13 -1.07 1.13 0.35", "C 1.07 1.13 1.13 0.35"]}, "spin_on_all_atoms_by_element": {"HSE06": {"C": 1.85, "In": 0.15}, "DD-PBE0": {"C": 1.85, "In": 0.15}, "r²SCAN": {"C": 1.87, "In": 0.13}, "PBEsol": {"C": 1.86, "In": 0.14}}, "isotopes": {"¹¹⁵In": {"I": "9/2", "γ/2π_MHz/T": 9.386, "Q_barn": 0.77, "natural_abundance_percent": 95.71, "tests_on_radicals": {"with s-like spin": {"all_electron_a_in_HSE06_MHz": 3007, "VASP's_error_percent": {"HSE06": -3, "r²SCAN": 0, "PBEsol": 1}}, "with pure p spin": {"all_electron_a_in_HSE06_MHz": -489, "VASP's_error_percent": {"HSE06": -3, "r²SCAN": 2, "PBEsol": -2}}, "VASP's_error_in_b_in_HSE06_percent": 0}}, "¹³C": {"I": "1/2", "γ/2π_MHz/T": 10.708, "natural_abundance_percent": 1.07, "tests_on_radicals": {"with s-like spin": {"all_electron_a_in_HSE06_MHz": 288, "VASP's_error_percent": {"HSE06": 1, "r²SCAN": 9, "PBEsol": 5}}, "with pure p spin": {"all_electron_a_in_HSE06_MHz": 83.2, "VASP's_error_percent": {"HSE06": 5, "r²SCAN": 40, "PBEsol": 19}}, "VASP's_error_in_b_in_HSE06_percent": 3}}}, "about_the_shells": "No symmetry was imposed on the runs. The approximate point group has those of the crystal's operations that keep the nearby atoms within 0.07 Å (0.2 Å in a flexible network, if its bonds match), and the main spins and their couplings within 15%, in HSE06 or on a mesh if one was run. Spins and tensors are averaged over it, since the supercell and its k-point often have less symmetry than the defect. Where they split like nuclei by more than that, the group found is too low. A shell is the nuclei of one element that lie about as far from the defect's middle and whose principal values match within about 5% of the largest, by symmetry or by chance. Its values are their mean, and its place, neighbours and axis are those of one of them. Only the defect's own atoms, those with the most spin and the most strongly coupled are given, and none that lies nearly as close to the defect's image in the next cell. The values are for one frozen structure, whose spin can be gathered on fewer atoms than ESR finds. A real centre that hops or tunnels between like distortions shows their average, and one on another of the host's sites may differ.", "approximate_point_group": "C3v", "shells": [{"nucleus": "¹¹⁵In", "count": 1, "role": "the defect's own", "place_Å": "0.00 0.00 0.00", "from_the_nearest_atom_with_the_most_spin_Å": 1.93, "neighbours": "12 C at 1.88 to 2.59 Å", "spin_on_each_atom": {"HSE06": 0.148, "DD-PBE0": 0.147, "r²SCAN": 0.132, "PBEsol": 0.14}, "spin_in_its_sphere_in_HSE06": {"s": -0.017, "p": 0.262, "d": 0.077}, "isotropic_a_MHz": {"HSE06": -408, "DD-PBE0": -348, "r²SCAN": -336, "PBEsol": -159}, "axial_b_MHz": {"HSE06": -78.9, "DD-PBE0": -75.5, "r²SCAN": -68.6, "PBEsol": -64.0}, "principal_values_in_HSE06_MHz": [-565, -329, -329], "axis_of_b_in_HSE06": "0.58 -0.58 -0.58", "quadrupole_coupling_eQVzz/h_MHz": {"HSE06": -761, "DD-PBE0": -733, "r²SCAN": -689, "PBEsol": -634}, "η_in_HSE06": 0.0}, {"nucleus": "¹³C", "count": 3, "role": "the one with the most spin in HSE06", "place_Å": "-1.13 1.13 -1.07", "neighbours": "3 C at 1.48 to 1.50 Å and 1 In at 1.93 Å", "spin_on_each_atom": {"HSE06": 0.346, "DD-PBE0": 0.33, "r²SCAN": 0.318, "PBEsol": 0.268}, "spin_in_its_sphere_in_HSE06": {"s": 0.014, "p": 0.232}, "isotropic_a_MHz": {"HSE06": 21.9, "DD-PBE0": 18.6, "r²SCAN": 29.1, "PBEsol": 10.5}, "core's_part_of_a_in_HSE06_MHz": -25.7, "axial_b_MHz": {"HSE06": 21.1, "DD-PBE0": 20.1, "r²SCAN": 19.9, "PBEsol": 16.0}, "principal_values_in_HSE06_MHz": [64.0, 1.57, 0.07], "axis_of_b_in_HSE06": "0.55 -0.55 0.63"}, {"nucleus": "¹³C", "count": 6, "place_Å": "-2.73 0.92 -2.69", "from_the_nearest_atom_with_the_most_spin_Å": 2.28, "neighbours": "4 C at 1.52 to 1.55 Å", "spin_on_each_atom": {"HSE06": 0.04, "DD-PBE0": 0.039, "r²SCAN": 0.039, "PBEsol": 0.037}, "spin_in_its_sphere_in_HSE06": {"s": 0.004, "p": 0.027}, "isotropic_a_MHz": {"HSE06": 11.6, "DD-PBE0": 11.0, "r²SCAN": 12.3, "PBEsol": 8.96}, "core's_part_of_a_in_HSE06_MHz": -2.74, "axial_b_MHz": {"HSE06": 2.8, "DD-PBE0": 2.77, "r²SCAN": 2.8, "PBEsol": 2.53}, "principal_values_in_HSE06_MHz": [17.2, 8.89, 8.74], "axis_of_b_in_HSE06": "0.62 -0.42 0.66"}, {"nucleus": "¹³C", "count": 3, "place_Å": "-2.74 2.74 -0.88", "from_the_nearest_atom_with_the_most_spin_Å": 2.27, "neighbours": "4 C at 1.51 to 1.55 Å", "spin_on_each_atom": {"HSE06": 0.032, "DD-PBE0": 0.032, "r²SCAN": 0.033, "PBEsol": 0.03}, "spin_in_its_sphere_in_HSE06": {"s": 0.003, "p": 0.022}, "isotropic_a_MHz": {"HSE06": 9.84, "DD-PBE0": 9.28, "r²SCAN": 10.5, "PBEsol": 7.51}, "core's_part_of_a_in_HSE06_MHz": -2.27, "axial_b_MHz": {"HSE06": 2.33, "DD-PBE0": 2.31, "r²SCAN": 2.34, "PBEsol": 2.1}, "principal_values_in_HSE06_MHz": [14.5, 7.58, 7.44], "axis_of_b_in_HSE06": "-0.62 0.62 -0.49"}, {"nucleus": "¹³C", "count": 3, "place_Å": "-1.86 1.86 0.00", "from_the_nearest_atom_with_the_most_spin_Å": 1.48, "neighbours": "4 C at 1.48 to 1.56 Å", "spin_on_each_atom": {"HSE06": 0.003, "DD-PBE0": 0.005, "r²SCAN": 0.003, "PBEsol": 0.011}, "spin_in_its_sphere_in_HSE06": {"s": -0.002, "p": -0.001}, "isotropic_a_MHz": {"HSE06": -7.69, "DD-PBE0": -6.88, "r²SCAN": -6.69, "PBEsol": -4.65}, "core's_part_of_a_in_HSE06_MHz": -0.08, "axial_b_MHz": {"HSE06": 1.1, "DD-PBE0": 1.11, "r²SCAN": 1.1, "PBEsol": 1.1}, "principal_values_in_HSE06_MHz": [-8.93, -8.64, -5.5], "axis_of_b_in_HSE06": "-0.62 0.62 -0.47"}, {"nucleus": "¹³C", "count": 6, "place_Å": "-1.84 0.03 -1.80", "from_the_nearest_atom_with_the_most_spin_Å": 1.5, "neighbours": "4 C at 1.50 to 1.57 Å", "spin_on_each_atom": {"HSE06": 0.017, "DD-PBE0": 0.018, "r²SCAN": 0.016, "PBEsol": 0.023}, "spin_in_its_sphere_in_HSE06": {"s": -0.002, "p": 0.007}, "isotropic_a_MHz": {"HSE06": -6.28, "DD-PBE0": -5.67, "r²SCAN": -5.18, "PBEsol": -3.9}, "core's_part_of_a_in_HSE06_MHz": -0.97, "axial_b_MHz": {"HSE06": 1.54, "DD-PBE0": 1.55, "r²SCAN": 1.55, "PBEsol": 1.49}, "principal_values_in_HSE06_MHz": [-8.46, -7.18, -3.19], "axis_of_b_in_HSE06": "0.67 -0.05 0.74"}, {"nucleus": "¹³C", "count": 1, "place_Å": "1.08 -1.08 -1.08", "from_the_nearest_atom_with_the_most_spin_Å": 3.14, "neighbours": "3 C at 1.50 Å and 1 In at 1.88 Å", "spin_on_each_atom": {"HSE06": 0.0, "DD-PBE0": 0.002, "r²SCAN": 0.001, "PBEsol": 0.008}, "spin_in_its_sphere_in_HSE06": {"s": -0.001, "p": -0.001}, "isotropic_a_MHz": {"HSE06": -4.47, "DD-PBE0": -3.91, "r²SCAN": -3.64, "PBEsol": -2.34}, "core's_part_of_a_in_HSE06_MHz": 0.08, "axial_b_MHz": {"HSE06": -0.92, "DD-PBE0": -0.87, "r²SCAN": -0.98, "PBEsol": -0.73}, "principal_values_in_HSE06_MHz": [-6.31, -3.55, -3.55], "axis_of_b_in_HSE06": "0.58 -0.58 -0.58"}, {"nucleus": "¹³C", "count": 6, "place_Å": "-0.02 -3.56 3.59", "from_the_nearest_atom_with_the_most_spin_Å": 3.67, "neighbours": "4 C at 1.52 to 1.54 Å", "spin_on_each_atom": {"HSE06": 0.012, "DD-PBE0": 0.012, "r²SCAN": 0.013, "PBEsol": 0.013}, "spin_in_its_sphere_in_HSE06": {"s": 0.001, "p": 0.008}, "isotropic_a_MHz": {"HSE06": 2.74, "DD-PBE0": 2.61, "r²SCAN": 3.06, "PBEsol": 2.17}, "core's_part_of_a_in_HSE06_MHz": -0.84, "axial_b_MHz": {"HSE06": 0.97, "DD-PBE0": 0.98, "r²SCAN": 1.06, "PBEsol": 0.99}, "principal_values_in_HSE06_MHz": [4.68, 1.83, 1.72], "axis_of_b_in_HSE06": "-0.27 0.70 -0.66"}], "zero_field_splitting": {"about": "It's for H = D(Sz² − S(S+1)/3) + E(Sx² − Sy²), and has only the electrons' magnetic dipole interaction, in one spin-polarised determinant. That leaves out spin–orbit coupling, which matters beside heavier atoms, or where two spins share one atom or a diatomic. It isn't corrected for spin contamination, which can change it by tens of per cent. A D or an E under about 150 MHz can be wholly the supercell's, and where E is near D/3, D's sign means little. Unless symmetry makes it zero, a small E beside a large D is rough, and is given only as a bound. It missed its check against 8 measured centres in diamond, SiC and h-BN: HSE06's median error in D's size was 42%, with 6 too large, and PBEsol's was 23%.", "D_MHz": {"HSE06": 1752, "DD-PBE0": 1658, "r²SCAN": 1572, "PBEsol": 1343}, "size_of_E_MHz": {"HSE06": 0, "DD-PBE0": 0, "r²SCAN": 0, "PBEsol": 0}, "axis_in_HSE06": "0.58 -0.58 -0.58"}, "agreement_between_methods": {"about": "Each is against HSE06. The overlap is 1 − Σ|s − s′|/Σ(|s| + |s′|) over all atoms, and is 1 where their spins are the same. The counts and the mean are over the shells above that have a principal value of 5 MHz or more in HSE06, and the mean is of the changes' sizes, in the principal value whose axis lies nearest to that of HSE06's largest.", "DD-PBE0": {"overlap_of_the_atoms'_spins": 0.97, "shells_with_the_same_sign_of_a": "7 of 7", "same_strongest_shell": true, "mean_change_in_the_largest_principal_value_percent": 8}, "r²SCAN": {"overlap_of_the_atoms'_spins": 0.95, "shells_with_the_same_sign_of_a": "7 of 7", "same_strongest_shell": true, "mean_change_in_the_largest_principal_value_percent": 10}, "PBEsol": {"overlap_of_the_atoms'_spins": 0.87, "shells_with_the_same_sign_of_a": "7 of 7", "same_strongest_shell": true, "mean_change_in_the_largest_principal_value_percent": 32}}, "host_crystal": {"space_group": "Fd-3m", "primitive_cell_Å": ["0.0000 1.7799 -1.7799", "-1.7799 -1.7799 0.0000", "0.0000 1.7799 1.7799"], "supercell_matrix": [[-3, 0, 3], [-3, 0, -3], [-3, -6, -3]], "nearest_image_Å": 10.7}, "run_times": ["a rough start in PBEsol or PBEsol+U, an HSE06 relaxation, and the couplings in HSE06 and then in the three other methods, in VASP (216 atoms): 1,969 s on 16 vCPUs (Intel Xeon)."]}